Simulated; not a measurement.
{"material": "Au₃Cu on 6H-SiC(0001)", "family": "contacts to silicon carbide", "design": {"semiconductor": "6H-SiC", "face": "(0001)", "contact": "Au3Cu"}, "name": "Au₃Cu on 6H-SiC(0001)", "semiconductor": "6H-SiC", "semiconductor_face": "(0001)", "contact": "Au3Cu", "contact_structure": "relaxed from COD 1510492", "contact_space_group": "Pm-3m", "spin": "none, so any magnetic order is left out", "terminating_element": null, "segregated_element": null, "method": "Periodic cells of alternating semiconductor and contact, each with two interfaces and its own orientation of the contact, which takes the strain. The learned potential PET-MAD chose each cell's endings and arrangement. Our DFT code then relaxed all but the semiconductor's middle in r²SCAN (PAW, 480 eV). That build's own runs of the bulk crystals set its energies and levels against tables of the crystals' lattices, energies of formation and HSE06 band edges. Those tables and the comparison with measurements were made beforehand, with older builds of our DFT code. The potential searched cell 3 twice, on slabs with 6 and with 12 Å of the contact, and the first structure was kept unless the second was over 0.02 J/m² lower by that potential. A barrier joins r²SCAN's Fermi level to the bulk's HSE06 band edges through the electrostatic potential in that middle, with spin–orbit coupling in the valence edge. It is the named face's, and the interface energy is the mean of that face's and the opposite one's. The interface energy is against the bulk semiconductor and the strained contact, whose strain energy is the learned potential's, at the chemical potentials given, which are in the middle of any range that is left free, and against the pure element for any added atoms. That with no reservoir has each cell at the potentials that favour it least, of those that the two crystals allow. A relaxation has settled once its forces are under 0.12 eV/Å and the next step promises under 0.03 eV, or once they are under 0.35 eV/Å and two steps have gained under 0.03 eV.", "check_against_measurements": {"summary": "This method failed its comparison with measurements on such contacts. Against 8 published barriers of cleanly laid or reacted contacts on bare 6H-SiC, it was 0.39 eV off (root mean square), and 0.18 eV too high on average. Seven more, on oxygen-covered 3C-SiC, were 0.71 eV too low. Over all 15, the difference between two contacts was 0.51 eV off, which is worse than the 0.41 eV of predicting none, and had the right sign in only 12 of 23 pairs that differ by 0.2 eV or more. Most compounds, and interface energies, are unchecked. The calculated gaps are 0.11 to 0.14 eV under the measured ones in Hara's thesis (Kyoto University). So these values are this method's, and aren't known to be a real contact's.", "properties": {}}, "notes": ["on this polar face the barrier is rough, as the potential's slope in the semiconductor's middle is followed in a straight line to the face", "every interface is clean and at 0 K; the search lets the outer 3 to 4 Å of each crystal mix, which for a reactive metal can take up most or all of the contact, as that may be only 11 Å thick", "the search is short and can miss the lowest arrangement, and the barriers have no image lowering or band bending", "the k-mesh is shifted to leave out the zone's centre, so states at a band's very edge aren't sampled; a negative barrier means that the Fermi level lies in the band, and its size is rough", "VASP supplied the band edges' small steps from the k-mesh to the true extrema, and the spin–orbit shift", "the search could add or remove outer atoms, so the element that meets the contact needn't be the one that usually ends this face"], "caution": "Some of these results are doubtful; see the notes after them.", "electron_barrier_eV": 1.39, "hole_barrier_eV": 1.52, "hse06_band_gap_eV": 2.91, "interface_energy_J_per_m2": 1.21, "interface_energy_with_no_reservoir_J_per_m2": 1.54, "values_are": "means over the cells", "cells_without_a_result": 0, "barrier_standard_error_eV": 0.16, "barrier_standard_error_is": "from the 0.27 eV by which such a contact's cells usually scatter", "chemical_potentials_against_the_elements_eV": {"Si": -0.36, "C": -0.36, "Au": -0.01, "Cu": -0.05}, "cells": [{"contact_face": "(100)", "contact_strains_percent": [-2.4, -6.0], "area_angstrom2": 73.8, "formula": "C81Au59Cu19Si91", "electron_barrier_eV": 1.47, "hole_barrier_eV": 1.43, "interface_energy_J_per_m2": 1.34, "rough_electron_barrier_at_the_opposite_face_eV": 0.71, "k_mesh": [6, 2, 1], "largest_force_eV_per_angstrom": 0.09, "relaxation_settled": true, "thickest_mixed_layer_angstrom": 0.8, "contact_atoms": 78, "contact_atoms_over_3.6_angstrom_from_the_semiconductors": 55, "structure_from_the_learned_potential": {"lattice_angstrom": [[0.0, 5.329, 0.0], [-13.845, -2.664, 0.0], [1.652, -2.208, 41.993]], "species": ["Au", "Au", "Au", "Au", "Au", "Au", "Au", "Au", "Au", "Au", "Au", "Au", "Au", "Au", "Cu", "Cu", "Cu", "Au", "Cu", "Si", "Si", "Si", "Si", "Si", "Si", "Si", "Si", "Si", "C", "C", "C", "C", "C", "C", "C", "C", "C", "Si", "Si", "Si", "Si", "Si", "Si", "Si", "Si", "Si", "C", "C", "C", "C", "C", "C", "C", "C", "C", "Si", "Si", "Si", "Si", "Si", "Si", "Si", "Si", "Si", "C", "C", "C", "C", "C", "C", "C", "C", "C", "Si", "Si", "Si", "Si", "Si", "Si", "Si", "Si", "Si", "C", "C", "C", "C", "C", "C", "C", "C", "C", "Si", "Si", "Si", "Si", "Si", "Si", "Si", "Si", "Si", "C", "C", "C", "C", "C", "C", "C", "C", "C", "Si", "Si", "Si", "Si", "Si", "Si", "Si", "Si", "Si", "C", "C", "C", "C", "C", "C", "C", "C", "C", "Si", "Si", "Si", "Si", "Si", "Si", "Si", "Si", "Si", "C", "C", "C", "C", "C", "C", "C", "C", "C", "Si", "Si", "Si", "Si", "Si", "Si", "Si", "Si", "Si", "C", "C", "C", "C", "C", "C", "C", "C", "C", "Si", "Si", "Si", "Si", "Si", "Si", "Si", "Si", "Si", "C", "C", "C", "C", "C", "C", "C", "C", "C", "Si", "Si", "Si", "Si", "Si", "Si", "Si", "Si", "Si", "Au", "Au", "Au", "Au", "Au", "Au", "Au", "Au", "Au", "Si", "Au", "Au", "Au", "Au", "Au", "Cu", "Cu", "Cu", "Cu", "Cu", "Au", "Au", "Au", "Au", "Au", "Au", "Au", "Au", "Au", "Au", "Cu", "Cu", "Cu", "Cu", "Cu", "Au", "Au", "Au", "Au", "Au", "Au", "Au", "Au", "Au", "Au", "Au", "Au", "Au", "Au", "Au", "Cu", "Cu", "Cu", "Cu", "Cu", "Au", "Au", "Au", "Au", "Au"], "cartesian_positions_angstrom": [[-13.367, -1.372, -16.326], [-5.072, 3.989, -16.288], [-4.994, 1.322, -16.244], [-7.795, 1.399, -16.187], [-10.563, -1.202, -16.153], [-2.289, 3.93, -16.151], [-10.618, 1.474, -16.12], [-13.362, 1.288, -15.974], [-2.289, 1.275, -15.782], [-7.795, -1.254, -15.664], [-12.316, -0.403, -13.872], [-5.876, 0.179, -13.863], [-0.467, 0.173, -13.834], [-9.495, 0.242, -13.829], [-1.224, 2.874, -13.816], [-3.096, -0.421, -13.793], [-10.343, 2.868, -13.791], [-4.916, 2.843, -13.761], [-7.712, 2.284, -13.695], [-12.263, -2.174, -12.277], [-11.082, 1.132, -12.264], [-13.546, 1.065, -12.265], [-2.999, 3.207, -12.246], [-4.252, 1.021, -12.244], [-8.902, -1.633, -12.223], [-1.904, 1.106, -12.224], [-6.539, 3.705, -12.204], [-7.682, 0.511, -12.192], [-12.308, -1.785, -10.419], [-10.776, 0.898, -10.41], [-13.838, 0.894, -10.403], [-4.61, 0.888, -10.395], [-1.552, 0.893, -10.386], [-3.075, 3.544, -10.385], [-9.221, -1.772, -10.368], [-6.165, 3.553, -10.37], [-7.694, 0.879, -10.355], [-13.847, -0.889, -9.792], [-10.772, -0.886, -9.789], [-1.539, 4.441, -9.777], [-4.616, 4.438, -9.774], [-6.151, 1.772, -9.763], [-9.236, 1.777, -9.765], [-12.31, 1.779, -9.724], [-3.08, 1.778, -9.707], [-7.695, -0.891, -9.688], [-13.844, -0.887, -7.901], [-10.773, -0.885, -7.897], [-1.537, 4.441, -7.891], [-4.614, 4.438, -7.887], [-9.234, 1.774, -7.882], [-6.152, 1.772, -7.88], [-12.308, 1.778, -7.861], [-3.078, 1.775, -7.848], [-7.693, -0.892, -7.833], [-12.309, -0.003, -7.239], [-0.004, 0.004, -7.238], [-1.533, 2.666, -7.236], [-10.768, 2.669, -7.235], [-3.076, -0.006, -7.232], [-4.618, 2.665, -7.227], [-9.239, 0.0, -7.228], [-6.148, -0.001, -7.224], [-7.693, 2.655, -7.224], [-12.308, -0.002, -5.351], [-9.236, 0.0, -5.343], [-10.769, 2.667, -5.348], [-6.151, -0.0, -5.341], [-7.693, 2.659, -5.341], [-3.077, -0.003, -5.346], [-4.618, 2.666, -5.343], [-0.003, 0.002, -5.35], [-1.536, 2.665, -5.349], [-0.0, 1.777, -4.716], [-10.771, -0.888, -4.714], [-12.308, 1.777, -4.719], [-7.693, -0.889, -4.716], [-9.233, 1.776, -4.713], [-4.614, 4.44, -4.712], [-6.153, 1.775, -4.712], [-1.538, 4.44, -4.715], [-3.076, 1.776, -4.718], [0.0, 1.776, -2.831], [-10.768, -0.888, -2.831], [-12.307, 1.776, -2.831], [-7.692, -0.888, -2.831], [-9.23, 1.776, -2.831], [-4.615, 4.441, -2.831], [-6.153, 1.776, -2.831], [-1.538, 4.441, -2.831], [-3.077, 1.776, -2.831], [-1.538, 0.888, -2.204], [-12.307, -1.776, -2.204], [0.0, 3.553, -2.204], [-9.23, -1.776, -2.204], [-10.768, 0.888, -2.204], [-6.153, 3.553, -2.204], [-7.692, 0.888, -2.204], [-3.077, 3.553, -2.204], [-4.615, 0.888, -2.204], [-1.538, 0.888, -0.317], [-12.307, -1.776, -0.317], [0.0, 3.553, -0.317], [-9.23, -1.776, -0.317], [-10.768, 0.888, -0.317], [-6.153, 3.553, -0.317], [-7.692, 0.888, -0.317], [-3.077, 3.553, -0.317], [-4.615, 0.888, -0.317], [-12.307, 0.0, 0.314], [-9.23, 0.0, 0.314], [-10.768, 2.664, 0.314], [-6.153, 0.0, 0.314], [-7.692, 2.664, 0.314], [-3.077, 0.0, 0.314], [-4.615, 2.664, 0.314], [0.0, 0.0, 0.314], [-1.538, 2.664, 0.314], [-12.307, 0.0, 2.206], [-9.23, 0.0, 2.206], [-10.768, 2.664, 2.206], [-6.153, 0.0, 2.206], [-7.692, 2.664, 2.206], [-3.077, 0.0, 2.206], [-4.615, 2.664, 2.206], [0.0, 0.0, 2.206], [-1.538, 2.664, 2.206], [-1.538, 0.888, 2.831], [-12.307, -1.776, 2.831], [0.0, 3.553, 2.831], [-9.23, -1.776, 2.831], [-10.768, 0.888, 2.831], [-6.153, 3.553, 2.831], [-7.692, 0.888, 2.831], [-3.077, 3.553, 2.831], [-4.615, 0.888, 2.831], [-1.54, 0.89, 4.719], [-12.306, -1.774, 4.717], [0.001, 3.555, 4.717], [-9.228, -1.775, 4.723], [-10.767, 0.889, 4.719], [-6.153, 3.549, 4.728], [-7.69, 0.887, 4.725], [-3.079, 3.554, 4.722], [-4.616, 0.886, 4.725], [-0.0, 1.779, 5.34], [-10.769, -0.887, 5.343], [-12.305, 1.778, 5.341], [-7.689, -0.889, 5.354], [-9.229, 1.777, 5.345], [-4.617, 4.44, 5.356], [-6.153, 1.772, 5.357], [-1.538, 4.442, 5.341], [-3.079, 1.777, 5.346], [-1.538, 4.444, 7.229], [-13.846, -0.884, 7.227], [-9.229, 1.781, 7.236], [-10.772, -0.885, 7.233], [-12.303, 1.78, 7.23], [-3.081, 1.781, 7.237], [-7.69, -0.889, 7.253], [-6.153, 1.768, 7.258], [-4.617, 4.442, 7.258], [-13.842, 2.669, 7.847], [-9.236, 0.004, 7.855], [-1.54, 2.667, 7.851], [-3.07, 0.006, 7.86], [-12.312, 0.006, 7.855], [-10.767, 2.669, 7.86], [-7.691, 2.659, 7.876], [-4.618, 2.663, 7.882], [-6.155, -0.004, 7.901], [-9.249, 0.004, 9.748], [-13.836, 2.672, 9.742], [-1.542, 2.666, 9.747], [-3.052, 0.011, 9.759], [-7.693, 2.648, 9.774], [-10.762, 2.676, 9.766], [-12.326, 0.015, 9.76], [-4.619, 2.661, 9.787], [-6.159, -0.015, 9.838], [-1.511, 4.435, 10.38], [-7.733, -0.909, 10.398], [-10.79, -0.873, 10.388], [-0.013, 1.774, 10.39], [-4.579, 4.441, 10.403], [-12.302, 1.796, 10.394], [-9.234, 1.77, 10.413], [-3.07, 1.789, 10.415], [-6.157, 1.78, 10.474], [-8.364, -1.085, 12.745], [-3.951, -0.713, 12.748], [-1.175, 4.282, 12.781], [-11.145, -0.714, 12.786], [-0.146, 1.627, 12.805], [-12.179, 1.941, 12.811], [-9.292, 1.618, 12.835], [-3.04, 1.925, 12.838], [-6.154, 1.801, 12.904], [-6.162, -0.831, 13.58], [-13.089, 0.451, 15.036], [-1.988, 0.451, 15.044], [-10.287, 3.125, 15.045], [-7.601, 0.525, 15.123], [-4.731, 3.094, 15.124], [-7.526, 3.146, 15.203], [-4.768, 0.476, 15.195], [-1.987, 3.107, 15.168], [-10.35, 0.471, 15.173], [-13.06, -2.211, 15.164], [-3.385, 4.456, 17.279], [-0.595, 1.761, 17.247], [-8.921, -0.854, 17.287], [-6.155, 1.812, 17.306], [-11.712, 1.808, 17.246], [-0.631, 4.426, 17.248], [-11.675, -0.858, 17.245], [-6.154, -0.852, 17.33], [-3.366, 1.786, 17.263], [-8.942, 1.814, 17.272], [-1.994, 3.114, 19.402], [-13.076, -2.21, 19.388], [-7.545, 3.171, 19.429], [-4.767, 0.468, 19.423], [-10.318, 0.479, 19.408], [-1.999, 0.459, 19.412], [-13.074, 0.455, 19.397], [-7.564, 0.501, 19.437], [-4.746, 3.134, 19.433], [-10.307, 3.129, 19.415], [-3.376, 4.416, 21.571], [-0.616, 1.751, 21.559], [-8.933, -0.782, 21.58], [-6.159, 1.829, 21.512], [-11.687, 1.801, 21.588], [-0.607, 4.413, 21.519], [-11.696, -0.86, 21.514], [-6.162, -0.832, 21.596], [-3.39, 1.751, 21.588], [-8.917, 1.88, 21.596], [-2.002, 3.042, 23.689], [-13.08, -2.244, 23.695], [-7.583, 3.284, 23.716], [-4.753, 0.418, 23.683], [-10.262, 0.557, 23.706], [-1.914, 0.352, 23.699], [-13.112, 0.402, 23.703], [-7.462, 0.645, 23.758], [-4.881, 3.065, 23.707], [-10.335, 3.256, 23.708]]}, "structure_relaxed_in_r2scan": {"lattice_angstrom": [[0.0, 5.329, 0.0], [-13.845, -2.664, 0.0], [1.662, -2.192, 41.929]], "species": ["Au", "Au", "Au", "Au", "Au", "Au", "Au", "Au", "Au", "Au", "Au", "Au", "Au", "Au", "Cu", "Cu", "Cu", "Au", "Cu", "Si", "Si", "Si", "Si", "Si", "Si", "Si", "Si", "Si", "C", "C", "C", "C", "C", "C", "C", "C", "C", "Si", "Si", "Si", "Si", "Si", "Si", "Si", "Si", "Si", "C", "C", "C", "C", "C", "C", "C", "C", "C", "Si", "Si", "Si", "Si", "Si", "Si", "Si", "Si", "Si", "C", "C", "C", "C", "C", "C", "C", "C", "C", "Si", "Si", "Si", "Si", "Si", "Si", "Si", "Si", "Si", "C", "C", "C", "C", "C", "C", "C", "C", "C", "Si", "Si", "Si", "Si", "Si", "Si", "Si", "Si", "Si", "C", "C", "C", "C", "C", "C", "C", "C", "C", "Si", "Si", "Si", "Si", "Si", "Si", "Si", "Si", "Si", "C", "C", "C", "C", "C", "C", "C", "C", "C", "Si", "Si", "Si", "Si", "Si", "Si", "Si", "Si", "Si", "C", "C", "C", "C", "C", "C", "C", "C", "C", "Si", "Si", "Si", "Si", "Si", "Si", "Si", "Si", "Si", "C", "C", "C", "C", "C", "C", "C", "C", "C", "Si", "Si", "Si", "Si", "Si", "Si", "Si", "Si", "Si", "C", "C", "C", "C", "C", "C", "C", "C", "C", "Si", "Si", "Si", "Si", "Si", "Si", "Si", "Si", "Si", "Au", "Au", "Au", "Au", "Au", "Au", "Au", "Au", "Au", "Si", "Au", "Au", "Au", "Au", "Au", "Cu", "Cu", "Cu", "Cu", "Cu", "Au", "Au", "Au", "Au", "Au", "Au", "Au", "Au", "Au", "Au", "Cu", "Cu", "Cu", "Cu", "Cu", "Au", "Au", "Au", "Au", "Au", "Au", "Au", "Au", "Au", "Au", "Au", "Au", "Au", "Au", "Au", "Cu", "Cu", "Cu", "Cu", "Cu", "Au", "Au", "Au", "Au", "Au"], "cartesian_positions_angstrom": [[-13.36, -1.398, -16.331], [-5.12, 3.942, -16.304], [-4.997, 1.273, -16.241], [-7.801, 1.394, -16.187], [-10.562, -1.187, -16.157], [-2.337, 3.92, -16.133], [-10.629, 1.488, -16.121], [-13.396, 1.261, -15.961], [-2.287, 1.262, -15.745], [-7.812, -1.261, -15.655], [-12.328, -0.375, -13.868], [-5.892, 0.166, -13.853], [-0.454, 0.178, -13.834], [-9.49, 0.243, -13.833], [-1.242, 2.885, -13.8], [-3.081, -0.408, -13.761], [-10.352, 2.876, -13.776], [-4.882, 2.834, -13.77], [-7.714, 2.285, -13.692], [-12.268, -2.171, -12.273], [-11.082, 1.14, -12.269], [-13.557, 1.076, -12.256], [-2.995, 3.206, -12.233], [-4.244, 1.018, -12.244], [-8.893, -1.63, -12.222], [-1.902, 1.111, -12.224], [-6.528, 3.696, -12.212], [-7.688, 0.51, -12.196], [-12.308, -1.785, -10.411], [-10.776, 0.901, -10.408], [-13.836, 0.899, -10.39], [-4.608, 0.895, -10.39], [-1.552, 0.896, -10.379], [-3.073, 3.542, -10.373], [-9.216, -1.77, -10.364], [-6.161, 3.559, -10.369], [-7.691, 0.876, -10.355], [-13.846, -0.887, -9.796], [-10.771, -0.884, -9.799], [-1.537, 4.444, -9.78], [-4.613, 4.442, -9.782], [-6.149, 1.776, -9.774], [-9.233, 1.778, -9.776], [-12.307, 1.782, -9.726], [-3.079, 1.779, -9.708], [-7.69, -0.89, -9.693], [-13.843, -0.886, -7.894], [-10.77, -0.884, -7.894], [-1.536, 4.442, -7.883], [-4.612, 4.442, -7.884], [-9.231, 1.776, -7.881], [-6.15, 1.776, -7.879], [-12.304, 1.78, -7.856], [-3.077, 1.776, -7.843], [-7.69, -0.889, -7.832], [-12.307, -0.003, -7.244], [-0.002, 0.006, -7.242], [-1.531, 2.668, -7.24], [-10.764, 2.671, -7.242], [-3.075, -0.006, -7.236], [-4.618, 2.668, -7.234], [-9.237, 0.003, -7.236], [-6.145, 0.003, -7.232], [-7.691, 2.657, -7.233], [-12.306, -0.001, -5.349], [-9.234, 0.001, -5.344], [-10.766, 2.668, -5.348], [-6.15, 0.001, -5.342], [-7.692, 2.66, -5.343], [-3.075, -0.003, -5.344], [-4.616, 2.666, -5.343], [-0.0, 0.003, -5.348], [-1.534, 2.666, -5.347], [0.001, 1.777, -4.717], [-10.769, -0.887, -4.716], [-12.306, 1.778, -4.721], [-7.692, -0.888, -4.719], [-9.231, 1.776, -4.716], [-4.614, 4.441, -4.714], [-6.152, 1.776, -4.714], [-1.536, 4.441, -4.717], [-3.075, 1.776, -4.72], [0.0, 1.776, -2.831], [-10.768, -0.888, -2.831], [-12.307, 1.776, -2.831], [-7.692, -0.888, -2.831], [-9.23, 1.776, -2.831], [-4.615, 4.441, -2.831], [-6.153, 1.776, -2.831], [-1.538, 4.441, -2.831], [-3.077, 1.776, -2.831], [-1.538, 0.888, -2.204], [-12.307, -1.776, -2.204], [0.0, 3.553, -2.204], [-9.23, -1.776, -2.204], [-10.768, 0.888, -2.204], [-6.153, 3.553, -2.204], [-7.692, 0.888, -2.204], [-3.077, 3.553, -2.204], [-4.615, 0.888, -2.204], [-1.538, 0.888, -0.317], [-12.307, -1.776, -0.317], [0.0, 3.553, -0.317], [-9.23, -1.776, -0.317], [-10.768, 0.888, -0.317], [-6.153, 3.553, -0.317], [-7.692, 0.888, -0.317], [-3.077, 3.553, -0.317], [-4.615, 0.888, -0.317], [-12.307, 0.0, 0.314], [-9.23, 0.0, 0.314], [-10.768, 2.664, 0.314], [-6.153, 0.0, 0.314], [-7.692, 2.664, 0.314], [-3.077, 0.0, 0.314], [-4.615, 2.664, 0.314], [0.0, 0.0, 0.314], [-1.538, 2.664, 0.314], [-12.307, 0.0, 2.206], [-9.23, 0.0, 2.206], [-10.768, 2.664, 2.206], [-6.153, 0.0, 2.206], [-7.692, 2.664, 2.206], [-3.077, 0.0, 2.206], [-4.615, 2.664, 2.206], [0.0, 0.0, 2.206], [-1.538, 2.664, 2.206], [-1.538, 0.888, 2.831], [-12.307, -1.776, 2.831], [0.0, 3.553, 2.831], [-9.23, -1.776, 2.831], [-10.768, 0.888, 2.831], [-6.153, 3.553, 2.831], [-7.692, 0.888, 2.831], [-3.077, 3.553, 2.831], [-4.615, 0.888, 2.831], [-1.54, 0.891, 4.714], [-12.307, -1.775, 4.714], [0.001, 3.555, 4.714], [-9.229, -1.773, 4.717], [-10.768, 0.89, 4.714], [-6.153, 3.551, 4.722], [-7.691, 0.889, 4.718], [-3.079, 3.556, 4.716], [-4.616, 0.887, 4.717], [-0.001, 1.778, 5.346], [-10.77, -0.886, 5.349], [-12.304, 1.778, 5.349], [-7.689, -0.886, 5.357], [-9.229, 1.78, 5.349], [-4.617, 4.442, 5.359], [-6.153, 1.773, 5.357], [-1.538, 4.443, 5.345], [-3.08, 1.779, 5.347], [-1.534, 4.443, 7.225], [-13.847, -0.885, 7.229], [-9.229, 1.782, 7.231], [-10.775, -0.883, 7.234], [-12.302, 1.781, 7.234], [-3.081, 1.78, 7.229], [-7.69, -0.887, 7.248], [-6.152, 1.77, 7.247], [-4.616, 4.442, 7.252], [-13.842, 2.667, 7.865], [-9.237, 0.007, 7.864], [-1.542, 2.666, 7.863], [-3.067, 0.006, 7.864], [-12.314, 0.006, 7.874], [-10.763, 2.672, 7.878], [-7.688, 2.66, 7.883], [-4.619, 2.661, 7.887], [-6.154, -0.001, 7.908], [-9.247, 0.012, 9.748], [-13.837, 2.667, 9.755], [-1.544, 2.662, 9.752], [-3.051, 0.009, 9.755], [-7.687, 2.653, 9.773], [-10.76, 2.677, 9.777], [-12.323, 0.011, 9.775], [-4.619, 2.657, 9.785], [-6.156, -0.01, 9.838], [-1.519, 4.429, 10.398], [-7.733, -0.905, 10.395], [-10.778, -0.874, 10.41], [-0.014, 1.774, 10.408], [-4.578, 4.438, 10.397], [-12.3, 1.791, 10.416], [-9.228, 1.778, 10.425], [-3.073, 1.781, 10.42], [-6.157, 1.782, 10.48], [-8.368, -1.088, 12.719], [-3.934, -0.728, 12.722], [-1.154, 4.214, 12.779], [-11.146, -0.673, 12.791], [-0.166, 1.575, 12.804], [-12.148, 1.98, 12.813], [-9.246, 1.613, 12.83], [-3.075, 1.915, 12.83], [-6.164, 1.778, 12.894], [-6.155, -0.847, 13.529], [-13.092, 0.455, 15.001], [-1.996, 0.432, 15.007], [-10.283, 3.136, 15.016], [-7.592, 0.515, 15.103], [-4.74, 3.084, 15.1], [-7.538, 3.146, 15.206], [-4.758, 0.459, 15.197], [-2.0, 3.09, 15.172], [-10.337, 0.486, 15.168], [-13.058, -2.209, 15.173], [-3.39, 4.453, 17.258], [-0.598, 1.759, 17.21], [-8.92, -0.851, 17.27], [-6.152, 1.808, 17.307], [-11.71, 1.807, 17.214], [-0.635, 4.424, 17.201], [-11.675, -0.857, 17.204], [-6.153, -0.855, 17.357], [-3.368, 1.782, 17.223], [-8.94, 1.818, 17.23], [-1.982, 3.111, 19.369], [-13.079, -2.216, 19.352], [-7.551, 3.175, 19.409], [-4.759, 0.459, 19.408], [-10.33, 0.469, 19.378], [-2.001, 0.456, 19.379], [-13.078, 0.454, 19.353], [-7.592, 0.512, 19.415], [-4.714, 3.122, 19.415], [-10.31, 3.117, 19.38], [-3.375, 4.407, 21.554], [-0.62, 1.746, 21.519], [-8.94, -0.765, 21.545], [-6.158, 1.822, 21.46], [-11.685, 1.792, 21.562], [-0.601, 4.408, 21.478], [-11.708, -0.868, 21.46], [-6.169, -0.837, 21.554], [-3.385, 1.742, 21.579], [-8.919, 1.9, 21.584], [-2.014, 3.027, 23.646], [-13.074, -2.26, 23.654], [-7.602, 3.31, 23.681], [-4.738, 0.393, 23.626], [-10.246, 0.576, 23.662], [-1.886, 0.33, 23.671], [-13.124, 0.384, 23.672], [-7.443, 0.665, 23.721], [-4.918, 3.052, 23.666], [-10.352, 3.288, 23.67]]}}, {"contact_face": "(110)", "contact_strains_percent": [2.3, -6.0], "area_angstrom2": 65.6, "formula": "C64Au42Cu13Si72", "electron_barrier_eV": 1.34, "hole_barrier_eV": 1.56, "interface_energy_J_per_m2": 1.45, "rough_electron_barrier_at_the_opposite_face_eV": 1.27, "k_mesh": [6, 2, 1], "largest_force_eV_per_angstrom": 0.102, "relaxation_settled": true, "thickest_mixed_layer_angstrom": 0.0, "contact_atoms": 55, "contact_atoms_over_3.6_angstrom_from_the_semiconductors": 35, "structure_from_the_learned_potential": {"lattice_angstrom": [[0.0, 5.329, 0.0], [-12.307, 0.0, 0.0], [-5.198, 0.424, 36.281]], "species": ["Au", "Au", "Au", "Au", "Au", "Au", "Cu", "Cu", "Au", "Au", "Cu", "Au", "Au", "Au", "Au", "Cu", "Au", "Au", "Au", "Si", "Si", "Si", "Si", "Si", "Cu", "Si", "Si", "C", "C", "C", "C", "C", "C", "C", "C", "Si", "Si", "Si", "Si", "Si", "Si", "Si", "Si", "C", "C", "C", "C", "C", "C", "C", "C", "Si", "Si", "Si", "Si", "Si", "Si", "Si", "Si", "C", "C", "C", "C", "C", "C", "C", "C", "Si", "Si", "Si", "Si", "Si", "Si", "Si", "Si", "C", "C", "C", "C", "C", "C", "C", "C", "Si", "Si", "Si", "Si", "Si", "Si", "Si", "Si", "C", "C", "C", "C", "C", "C", "C", "C", "Si", "Si", "Si", "Si", "Si", "Si", "Si", "Si", "C", "C", "C", "C", "C", "C", "C", "C", "Si", "Si", "Si", "Si", "Si", "Si", "Si", "Si", "C", "C", "C", "C", "C", "C", "C", "C", "Si", "Si", "Si", "Si", "Si", "Si", "Si", "Si", "C", "C", "C", "C", "C", "C", "C", "C", "Si", "Si", "Si", "Si", "Si", "Si", "Si", "Si", "Si", "Au", "Au", "Au", "Au", "Au", "Au", "Au", "Au", "Cu", "Cu", "Au", "Au", "Au", "Au", "Au", "Au", "Au", "Cu", "Cu", "Cu", "Au", "Au", "Au", "Au", "Au", "Au", "Au", "Au", "Au", "Cu", "Cu", "Cu", "Au", "Au", "Au"], "cartesian_positions_angstrom": [[-1.385, 0.807, -14.985], [-5.551, 0.979, -14.539], [-9.539, 0.991, -14.557], [-1.398, 3.486, -14.593], [-5.523, 3.65, -14.462], [-9.532, 3.65, -14.478], [-3.452, 2.236, -13.447], [-11.593, 2.277, -13.469], [-11.682, 4.896, -13.304], [-3.366, 4.91, -13.233], [-7.544, 2.416, -13.127], [-7.584, 5.115, -13.015], [-1.306, 1.203, -12.154], [-5.075, 1.088, -11.607], [-10.569, 1.137, -11.33], [-0.04, 3.361, -11.266], [-9.379, 3.695, -11.253], [-6.05, 3.665, -11.179], [-2.865, 3.223, -11.062], [-4.309, 4.695, -9.77], [-11.14, 4.662, -9.756], [-7.714, 4.788, -9.775], [-6.547, 1.701, -9.752], [-8.912, 1.73, -9.731], [-0.355, 1.458, -9.735], [-1.388, 4.629, -9.673], [-2.862, 1.29, -9.674], [-4.593, 4.444, -7.899], [-10.791, 4.465, -7.9], [-6.16, 1.783, -7.898], [-7.696, 4.455, -7.899], [-9.232, 1.798, -7.88], [-3.059, 1.737, -7.844], [-1.532, 4.413, -7.801], [-0.013, 1.765, -7.814], [-4.603, 2.653, -7.293], [-10.803, 2.666, -7.289], [-9.247, 0.01, -7.26], [-6.146, 0.001, -7.26], [-1.518, 2.638, -7.219], [-7.696, 2.684, -7.243], [-0.008, 0.024, -7.191], [-3.064, 5.305, -7.182], [-9.235, 0.003, -5.363], [-10.765, 2.671, -5.368], [-6.151, 5.329, -5.364], [-7.691, 2.674, -5.355], [-3.08, 5.321, -5.314], [-4.617, 2.664, -5.379], [0.002, -0.009, -5.313], [-1.547, 2.66, -5.324], [-10.768, 4.435, -4.716], [0.002, 1.778, -4.72], [-7.694, 4.448, -4.723], [-9.236, 1.782, -4.726], [-4.619, 4.434, -4.717], [-6.152, 1.779, -4.727], [-1.536, 4.431, -4.703], [-3.08, 1.777, -4.714], [-10.768, 4.441, -2.831], [0.0, 1.776, -2.831], [-7.692, 4.441, -2.831], [-9.23, 1.776, -2.831], [-4.615, 4.441, -2.831], [-6.153, 1.776, -2.831], [-1.538, 4.441, -2.831], [-3.077, 1.776, -2.831], [0.0, 3.553, -2.204], [-1.538, 0.888, -2.204], [-9.23, 3.553, -2.204], [-10.768, 0.888, -2.204], [-6.153, 3.553, -2.204], [-7.692, 0.888, -2.204], [-3.077, 3.553, -2.204], [-4.615, 0.888, -2.204], [0.0, 3.553, -0.317], [-1.538, 0.888, -0.317], [-9.23, 3.553, -0.317], [-10.768, 0.888, -0.317], [-6.153, 3.553, -0.317], [-7.692, 0.888, -0.317], [-3.077, 3.553, -0.317], [-4.615, 0.888, -0.317], [-9.23, 0.0, 0.314], [-10.768, 2.664, 0.314], [-6.153, 5.329, 0.314], [-7.692, 2.664, 0.314], [-3.077, 5.329, 0.314], [-4.615, 2.664, 0.314], [0.0, 0.0, 0.314], [-1.538, 2.664, 0.314], [-9.23, 0.0, 2.206], [-10.768, 2.664, 2.206], [-6.153, 5.329, 2.206], [-7.692, 2.664, 2.206], [-3.077, 5.329, 2.206], [-4.615, 2.664, 2.206], [0.0, 0.0, 2.206], [-1.538, 2.664, 2.206], [0.0, 3.553, 2.831], [-1.538, 0.888, 2.831], [-9.23, 3.553, 2.831], [-10.768, 0.888, 2.831], [-6.153, 3.553, 2.831], [-7.692, 0.888, 2.831], [-3.077, 3.553, 2.831], [-4.615, 0.888, 2.831], [0.002, 3.552, 4.724], [-1.538, 0.89, 4.723], [-9.232, 3.552, 4.722], [-10.768, 0.887, 4.723], [-6.154, 3.554, 4.719], [-7.691, 0.89, 4.722], [-3.075, 3.554, 4.72], [-4.615, 0.888, 4.721], [-10.769, 4.442, 5.354], [0.002, 1.775, 5.351], [-7.695, 4.441, 5.343], [-9.231, 1.775, 5.35], [-4.615, 4.438, 5.344], [-6.152, 1.78, 5.345], [-1.535, 4.442, 5.345], [-3.078, 1.779, 5.344], [-7.698, 4.442, 7.231], [-9.23, 1.776, 7.243], [-6.15, 1.784, 7.237], [-1.534, 4.442, 7.235], [-4.617, 4.438, 7.235], [-10.769, 4.445, 7.253], [-12.304, 1.774, 7.246], [-3.08, 1.78, 7.236], [-6.16, 5.333, 7.844], [-7.692, 2.668, 7.862], [-10.764, 2.668, 7.874], [-3.075, 5.33, 7.848], [-9.227, 5.33, 7.879], [-1.539, 2.664, 7.858], [-12.31, 5.329, 7.884], [-4.613, 2.666, 7.88], [-6.164, 5.336, 9.721], [-7.69, 2.669, 9.757], [-3.08, 5.33, 9.731], [-1.541, 2.66, 9.748], [-10.757, 2.675, 9.774], [-0.017, 5.329, 9.81], [-9.218, 0.002, 9.792], [-4.613, 2.668, 9.818], [-7.667, 4.436, 10.408], [-12.306, 1.797, 10.399], [-4.625, 4.478, 10.361], [-6.169, 1.764, 10.401], [-9.217, 1.785, 10.418], [-1.572, 4.423, 10.407], [-10.764, 4.454, 10.436], [-3.058, 1.756, 10.414], [-4.79, 5.067, 12.659], [-12.124, 2.207, 12.741], [-6.351, 1.658, 12.818], [-9.254, 1.877, 12.821], [-7.439, 4.31, 12.822], [-1.948, 4.177, 12.79], [-10.7, 4.71, 12.831], [-2.87, 1.5, 12.829], [-4.535, 3.288, 14.318], [-0.473, 0.362, 14.361], [-4.616, 0.666, 14.837], [-9.253, 3.643, 15.083], [-11.994, 3.347, 15.231], [-10.435, 0.984, 15.322], [-6.996, 1.765, 15.582], [-2.392, 4.33, 15.692], [-6.641, 4.424, 15.69], [-2.309, 1.691, 15.693], [-4.489, 2.744, 17.074], [-8.701, 2.783, 17.45], [-0.472, 2.769, 17.558], [-4.488, 5.387, 17.345], [-8.698, 5.448, 17.298], [-0.301, 5.477, 17.142], [-2.458, 1.472, 18.688], [-2.394, 4.151, 18.759], [-6.527, 1.576, 18.481], [-6.613, 4.227, 18.768], [-10.732, 1.437, 18.716], [-10.735, 4.108, 18.715], [-4.409, 5.431, 20.146], [-8.764, 5.403, 20.173], [-0.425, 5.447, 20.236], [-4.492, 2.788, 20.103], [-8.682, 2.748, 20.14], [-0.42, 2.783, 20.273]]}, "structure_relaxed_in_r2scan": {"lattice_angstrom": [[0.0, 5.329, 0.0], [-12.307, 0.0, 0.0], [-5.196, 0.335, 36.192]], "species": ["Au", "Au", "Au", "Au", "Au", "Au", "Cu", "Cu", "Au", "Au", "Cu", "Au", "Au", "Au", "Au", "Cu", "Au", "Au", "Au", "Si", "Si", "Si", "Si", "Si", "Cu", "Si", "Si", "C", "C", "C", "C", "C", "C", "C", "C", "Si", "Si", "Si", "Si", "Si", "Si", "Si", "Si", "C", "C", "C", "C", "C", "C", "C", "C", "Si", "Si", "Si", "Si", "Si", "Si", "Si", "Si", "C", "C", "C", "C", "C", "C", "C", "C", "Si", "Si", "Si", "Si", "Si", "Si", "Si", "Si", "C", "C", "C", "C", "C", "C", "C", "C", "Si", "Si", "Si", "Si", "Si", "Si", "Si", "Si", "C", "C", "C", "C", "C", "C", "C", "C", "Si", "Si", "Si", "Si", "Si", "Si", "Si", "Si", "C", "C", "C", "C", "C", "C", "C", "C", "Si", "Si", "Si", "Si", "Si", "Si", "Si", "Si", "C", "C", "C", "C", "C", "C", "C", "C", "Si", "Si", "Si", "Si", "Si", "Si", "Si", "Si", "C", "C", "C", "C", "C", "C", "C", "C", "Si", "Si", "Si", "Si", "Si", "Si", "Si", "Si", "Si", "Au", "Au", "Au", "Au", "Au", "Au", "Au", "Au", "Cu", "Cu", "Au", "Au", "Au", "Au", "Au", "Au", "Au", "Cu", "Cu", "Cu", "Au", "Au", "Au", "Au", "Au", "Au", "Au", "Au", "Au", "Cu", "Cu", "Cu", "Au", "Au", "Au"], "cartesian_positions_angstrom": [[-1.406, 0.736, -15.106], [-5.592, 0.988, -14.479], [-9.506, 1.022, -14.547], [-1.397, 3.406, -14.454], [-5.54, 3.656, -14.375], [-9.524, 3.682, -14.483], [-3.491, 2.219, -13.427], [-11.534, 2.313, -13.446], [-11.684, 4.946, -13.348], [-3.352, 4.919, -13.221], [-7.576, 2.407, -13.094], [-7.602, 5.104, -12.974], [-1.288, 1.237, -12.229], [-5.018, 1.071, -11.53], [-10.537, 1.12, -11.338], [-0.044, 3.418, -11.28], [-9.401, 3.682, -11.257], [-6.008, 3.679, -11.168], [-2.83, 3.212, -11.066], [-4.248, 4.681, -9.752], [-11.153, 4.671, -9.749], [-7.711, 4.718, -9.773], [-6.556, 1.724, -9.752], [-8.896, 1.756, -9.732], [-0.351, 1.453, -9.771], [-1.425, 4.639, -9.659], [-2.846, 1.306, -9.645], [-4.585, 4.447, -7.898], [-10.8, 4.464, -7.904], [-6.165, 1.779, -7.9], [-7.695, 4.443, -7.896], [-9.229, 1.79, -7.884], [-3.064, 1.746, -7.827], [-1.533, 4.42, -7.793], [-0.023, 1.762, -7.823], [-4.609, 2.655, -7.293], [-10.806, 2.66, -7.304], [-9.25, 0.006, -7.263], [-6.142, -0.001, -7.263], [-1.52, 2.645, -7.218], [-7.697, 2.676, -7.238], [-0.01, 0.024, -7.188], [-3.063, 5.311, -7.168], [-9.233, 0.0, -5.363], [-10.767, 2.669, -5.373], [-6.151, 5.328, -5.363], [-7.693, 2.667, -5.349], [-3.078, 5.323, -5.305], [-4.619, 2.664, -5.375], [0.001, -0.007, -5.31], [-1.545, 2.662, -5.322], [-10.769, 4.434, -4.72], [0.002, 1.778, -4.72], [-7.694, 4.443, -4.726], [-9.238, 1.781, -4.73], [-4.619, 4.433, -4.718], [-6.151, 1.778, -4.729], [-1.535, 4.432, -4.702], [-3.08, 1.78, -4.715], [-10.768, 4.441, -2.831], [0.0, 1.776, -2.831], [-7.692, 4.441, -2.831], [-9.23, 1.776, -2.831], [-4.615, 4.441, -2.831], [-6.153, 1.776, -2.831], [-1.538, 4.441, -2.831], [-3.077, 1.776, -2.831], [0.0, 3.553, -2.204], [-1.538, 0.888, -2.204], [-9.23, 3.553, -2.204], [-10.768, 0.888, -2.204], [-6.153, 3.553, -2.204], [-7.692, 0.888, -2.204], [-3.077, 3.553, -2.204], [-4.615, 0.888, -2.204], [0.0, 3.553, -0.317], [-1.538, 0.888, -0.317], [-9.23, 3.553, -0.317], [-10.768, 0.888, -0.317], [-6.153, 3.553, -0.317], [-7.692, 0.888, -0.317], [-3.077, 3.553, -0.317], [-4.615, 0.888, -0.317], [-9.23, 0.0, 0.314], [-10.768, 2.664, 0.314], [-6.153, 5.329, 0.314], [-7.692, 2.664, 0.314], [-3.077, 5.329, 0.314], [-4.615, 2.664, 0.314], [0.0, 0.0, 0.314], [-1.538, 2.664, 0.314], [-9.23, 0.0, 2.206], [-10.768, 2.664, 2.206], [-6.153, 5.329, 2.206], [-7.692, 2.664, 2.206], [-3.077, 5.329, 2.206], [-4.615, 2.664, 2.206], [0.0, 0.0, 2.206], [-1.538, 2.664, 2.206], [0.0, 3.553, 2.831], [-1.538, 0.888, 2.831], [-9.23, 3.553, 2.831], [-10.768, 0.888, 2.831], [-6.153, 3.553, 2.831], [-7.692, 0.888, 2.831], [-3.077, 3.553, 2.831], [-4.615, 0.888, 2.831], [0.003, 3.55, 4.723], [-1.538, 0.888, 4.721], [-9.233, 3.551, 4.722], [-10.768, 0.886, 4.72], [-6.155, 3.555, 4.716], [-7.69, 0.89, 4.72], [-3.075, 3.554, 4.718], [-4.615, 0.888, 4.72], [-10.769, 4.442, 5.357], [0.003, 1.773, 5.354], [-7.696, 4.441, 5.346], [-9.231, 1.773, 5.352], [-4.615, 4.437, 5.346], [-6.15, 1.781, 5.348], [-1.534, 4.44, 5.347], [-3.078, 1.779, 5.347], [-7.697, 4.44, 7.229], [-9.228, 1.772, 7.241], [-6.149, 1.782, 7.239], [-1.534, 4.44, 7.233], [-4.616, 4.436, 7.234], [-10.769, 4.443, 7.255], [-12.302, 1.771, 7.247], [-3.08, 1.779, 7.236], [-6.159, 5.328, 7.85], [-7.692, 2.666, 7.867], [-10.761, 2.665, 7.881], [-3.074, 5.329, 7.853], [-9.226, 5.326, 7.888], [-1.538, 2.663, 7.863], [-12.311, 5.325, 7.896], [-4.612, 2.666, 7.892], [-6.162, 5.332, 9.723], [-7.688, 2.663, 9.756], [-3.076, 5.332, 9.728], [-1.54, 2.662, 9.746], [-10.756, 2.667, 9.78], [-0.015, 5.322, 9.822], [-9.217, -0.005, 9.801], [-4.609, 2.673, 9.838], [-7.668, 4.428, 10.412], [-12.311, 1.79, 10.397], [-4.621, 4.488, 10.366], [-6.169, 1.761, 10.4], [-9.214, 1.779, 10.422], [-1.572, 4.422, 10.415], [-10.766, 4.443, 10.448], [-3.051, 1.76, 10.414], [-4.678, 5.202, 12.637], [-12.132, 2.18, 12.72], [-6.403, 1.616, 12.797], [-9.246, 1.852, 12.806], [-7.488, 4.264, 12.799], [-1.918, 4.174, 12.781], [-10.714, 4.704, 12.831], [-2.785, 1.518, 12.815], [-4.574, 3.344, 14.232], [-0.463, 0.372, 14.393], [-4.638, 0.736, 14.87], [-9.258, 3.678, 15.068], [-12.007, 3.339, 15.201], [-10.413, 1.028, 15.304], [-7.072, 1.783, 15.513], [-2.422, 4.36, 15.667], [-6.638, 4.442, 15.708], [-2.296, 1.722, 15.671], [-4.45, 2.7, 16.97], [-8.722, 2.813, 17.446], [-0.462, 2.755, 17.535], [-4.514, 5.324, 17.368], [-8.687, 5.46, 17.288], [-0.296, 5.453, 17.103], [-2.463, 1.462, 18.636], [-2.38, 4.136, 18.72], [-6.494, 1.71, 18.322], [-6.656, 4.351, 18.91], [-10.733, 1.425, 18.685], [-10.736, 4.097, 18.706], [-4.344, 5.414, 20.102], [-8.868, 5.36, 20.178], [-0.425, 5.408, 20.171], [-4.507, 2.767, 20.045], [-8.69, 2.711, 20.114], [-0.409, 2.749, 20.22]]}}, {"contact_face": "(111)", "contact_strains_percent": [-6.0, -6.0], "area_angstrom2": 24.6, "formula": "C24Au17Cu5Si26", "electron_barrier_eV": 1.34, "hole_barrier_eV": 1.57, "interface_energy_J_per_m2": 0.85, "rough_electron_barrier_at_the_opposite_face_eV": 1.84, "k_mesh": [6, 6, 1], "largest_force_eV_per_angstrom": 0.04, "relaxation_settled": true, "thickest_mixed_layer_angstrom": 0.0, "contact_atoms": 22, "contact_atoms_over_3.6_angstrom_from_the_semiconductors": 16, "structure_from_the_learned_potential": {"lattice_angstrom": [[-0.0, 5.329, 0.0], [-4.615, -2.664, 0.0], [-1.068, -0.906, 36.624]], "species": ["Au", "Cu", "Au", "Au", "Au", "Au", "Cu", "Si", "Si", "C", "C", "C", "Si", "Si", "Si", "C", "C", "C", "Si", "Si", "Si", "C", "C", "C", "Si", "Si", "Si", "C", "C", "C", "Si", "Si", "Si", "C", "C", "C", "Si", "Si", "Si", "C", "C", "C", "Si", "Si", "Si", "C", "C", "C", "Si", "Si", "Si", "C", "C", "C", "Si", "Si", "Si", "Au", "Au", "Au", "Au", "Au", "Cu", "Au", "Cu", "Au", "Au", "Au", "Cu", "Au", "Au", "Au"], "cartesian_positions_angstrom": [[-1.976, 1.808, -14.175], [0.478, 0.742, -13.971], [0.196, 3.471, -13.106], [-2.196, -0.595, -12.519], [-4.252, -2.462, -11.255], [-1.532, 2.219, -11.278], [-1.801, -0.75, -9.868], [-4.327, -0.639, -9.682], [-3.146, 1.388, -9.677], [-4.594, -0.889, -7.856], [-1.544, -0.883, -7.875], [-3.063, 1.761, -7.847], [-1.529, 2.689, -7.273], [-0.017, -0.015, -7.27], [-3.041, -0.022, -7.193], [-3.078, 0.004, -5.317], [0.008, 0.002, -5.352], [-1.537, 2.662, -5.355], [-0.0, 1.774, -4.72], [-1.528, 4.437, -4.721], [-3.074, 1.783, -4.718], [-0.0, 1.776, -2.831], [-1.538, 4.441, -2.831], [-3.077, 1.776, -2.831], [-1.538, 0.888, -2.204], [-3.077, -1.776, -2.204], [-0.0, 3.553, -2.204], [-1.538, 0.888, -0.317], [-3.077, -1.776, -0.317], [-0.0, 3.553, -0.317], [-3.077, -0.0, 0.314], [0.0, 0.0, 0.314], [-1.538, 2.664, 0.314], [-3.077, -0.0, 2.206], [0.0, 0.0, 2.206], [-1.538, 2.664, 2.206], [-1.538, 0.888, 2.831], [-3.077, -1.776, 2.831], [-0.0, 3.553, 2.831], [-1.545, 0.888, 4.722], [-3.082, -1.777, 4.72], [-0.006, 3.553, 4.72], [-0.004, 1.776, 5.348], [-1.545, 4.439, 5.351], [-3.084, 1.775, 5.349], [-1.533, 4.443, 7.242], [-3.072, 1.78, 7.236], [-4.607, -0.884, 7.242], [-4.61, 2.667, 7.866], [-1.534, 2.665, 7.864], [-3.07, 0.006, 7.876], [-4.619, 2.671, 9.762], [-1.535, 2.662, 9.755], [-3.076, 0.005, 9.797], [-4.622, -0.888, 10.423], [-3.078, 1.797, 10.4], [-1.526, 4.431, 10.404], [-0.069, 1.732, 12.829], [-3.129, 1.976, 12.797], [-1.446, -1.054, 12.811], [-2.25, 3.163, 15.572], [-2.27, 0.501, 14.946], [0.041, 4.504, 15.123], [0.053, 1.826, 15.704], [-1.13, 2.513, 18.285], [-1.14, -0.174, 17.523], [-3.423, 1.213, 17.506], [-3.421, -1.479, 18.548], [-2.366, 0.55, 19.889], [-2.498, 3.536, 21.312], [-0.384, 1.859, 20.851], [-0.06, 4.478, 20.086]]}, "structure_relaxed_in_r2scan": {"lattice_angstrom": [[0.0, 5.329, 0.0], [-4.615, -2.664, 0.0], [-1.096, -0.926, 36.615]], "species": ["Au", "Cu", "Au", "Au", "Au", "Au", "Cu", "Si", "Si", "C", "C", "C", "Si", "Si", "Si", "C", "C", "C", "Si", "Si", "Si", "C", "C", "C", "Si", "Si", "Si", "C", "C", "C", "Si", "Si", "Si", "C", "C", "C", "Si", "Si", "Si", "C", "C", "C", "Si", "Si", "Si", "C", "C", "C", "Si", "Si", "Si", "C", "C", "C", "Si", "Si", "Si", "Au", "Au", "Au", "Au", "Au", "Cu", "Au", "Cu", "Au", "Au", "Au", "Cu", "Au", "Au", "Au"], "cartesian_positions_angstrom": [[-1.995, 1.845, -14.166], [0.458, 0.76, -13.971], [0.216, 3.427, -13.095], [-2.135, -0.608, -12.529], [-4.227, -2.448, -11.281], [-1.537, 2.196, -11.274], [-1.762, -0.765, -9.863], [-4.337, -0.637, -9.675], [-3.173, 1.406, -9.672], [-4.603, -0.884, -7.855], [-1.557, -0.881, -7.866], [-3.076, 1.76, -7.854], [-1.542, 2.687, -7.271], [-0.024, -0.012, -7.271], [-3.053, -0.016, -7.19], [-3.079, 0.0, -5.317], [0.0, 0.0, -5.358], [-1.539, 2.662, -5.358], [-0.006, 1.774, -4.722], [-1.534, 4.437, -4.722], [-3.078, 1.781, -4.722], [0.0, 1.776, -2.831], [-1.538, 4.441, -2.831], [-3.077, 1.776, -2.831], [-1.538, 0.888, -2.204], [-3.077, -1.776, -2.204], [0.0, 3.553, -2.204], [-1.538, 0.888, -0.317], [-3.077, -1.776, -0.317], [0.0, 3.553, -0.317], [-3.077, 0.0, 0.314], [0.0, 0.0, 0.314], [-1.538, 2.664, 0.314], [-3.077, 0.0, 2.206], [0.0, 0.0, 2.206], [-1.538, 2.664, 2.206], [-1.538, 0.888, 2.831], [-3.077, -1.776, 2.831], [0.0, 3.553, 2.831], [-1.538, 0.89, 4.723], [-3.077, -1.777, 4.722], [-0.002, 3.554, 4.722], [0.002, 1.778, 5.347], [-1.541, 4.442, 5.348], [-3.078, 1.775, 5.349], [-1.543, 4.443, 7.241], [-3.079, 1.774, 7.243], [-4.612, -0.886, 7.239], [-4.619, 2.667, 7.865], [-1.537, 2.663, 7.862], [-3.078, 0.001, 7.881], [-4.62, 2.667, 9.761], [-1.534, 2.659, 9.753], [-3.077, -0.0, 9.805], [-4.625, -0.894, 10.424], [-3.078, 1.792, 10.393], [-1.528, 4.426, 10.396], [-0.096, 1.723, 12.806], [-3.134, 2.016, 12.767], [-1.423, -1.063, 12.779], [-2.256, 3.17, 15.649], [-2.255, 0.509, 14.891], [0.049, 4.51, 15.094], [0.056, 1.849, 15.71], [-1.132, 2.509, 18.307], [-1.129, -0.163, 17.51], [-3.416, 1.206, 17.517], [-3.422, -1.465, 18.497], [-2.359, 0.516, 19.898], [-2.482, 3.538, 21.271], [-0.375, 1.862, 20.839], [-0.025, 4.497, 20.096]]}}], "notes_on_the_results": {"notes": ["the search could add or remove atoms at the chemical potentials given, as if from a reservoir, and the interface energy includes what that gained; had the two crystals been their only source, with pure elements left over, the same cells would give 1.54 J/m², or less if those elements reacted in turn", "in cell 3 the thin contact has sheared, changed its structure or lost its order, as most atoms in its middle have left its crystal's sites, and the interface energy includes what that gained"]}, "run_times": ["structure search with the learned potential PET-MAD, 3 runs (79 to 250 atoms): 617 to 1,325 s each on 16 vCPUs (AMD EPYC).", "r²SCAN relaxation in our DFT code, 2 runs (191 to 250 atoms): 355 to 923 s each on 16 vCPUs (AMD EPYC, Intel Xeon).", "r²SCAN single point in our DFT code (250 atoms): 2,200 s on 16 vCPUs (AMD EPYC).", "r²SCAN single point in our DFT code (191 atoms): 371 s on 16 vCPUs (AMD EPYC).", "structure search with the learned potential PET-MAD (72 atoms): 768 s on 16 vCPUs (AMD EPYC).", "r²SCAN relaxation of a contact's cell in our DFT code (72 atoms): 53 s on 16 vCPUs (AMD EPYC).", "r²SCAN single point of a contact's cell in our DFT code (72 atoms): 56 s on 16 vCPUs (AMD EPYC).", "r²SCAN single point of the bulk semiconductor in our DFT code (12 atoms): 5 s on 16 vCPUs (AMD EPYC).", "r²SCAN single points of the bulk references in our DFT code, 5 runs (1 to 12 atoms): 4 to 8 s each on 8 vCPUs (AMD EPYC, Intel Xeon).", "r²SCAN single points of the bulk references in our DFT code (2 atoms): 4 s on 16 vCPUs (AMD EPYC)."]}